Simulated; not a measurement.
{"formula": "La2Ni4InAs3", "space_group": "P-4m2", "property": "relaxed structure and formation energy", "method": {"name": "r²SCAN", "program": "dft", "known_error": "On compounds other than oxides and halides in our tests, it missed measured formation enthalpies by 0.06 eV per atom and volumes by 1.6% on average. Its competing phases and elements may have used any of our builds. Put on one zero, their energies agreed within 0.13 meV per atom in nine of ten, but about one magnetic run in fifty ended in another state."}, "notes": ["A learned potential took the relaxation's first steps, and DFT finished it. No distortion of lower symmetry was looked for, except any that an order of spins or orbitals brings, so the crystal may be unstable against one.", "The hull is built from a list of measured and predicted phases of these elements, in the same method. Most of those were relaxed by a learned potential and then loosely by DFT, which in a few left the potential's cell as it was.", "In our tests the cohesive energies of 22 transition metals missed by 0.4 eV per atom on average, and a compound carries its elements' errors in proportion.", "The states at the Fermi level are averaged over about 0.1 eV.", "A label such as Ni1 counts that element's sites, in the structure's order.", "Our list of phases has no other structure of this formula, so none was compared."], "values": {"formation_energy_eV_per_atom": -0.803, "energy_above_hull_meV_per_atom": 77, "cohesive_energy_eV_per_atom": 4.55, "band_gap_eV": 0.0, "states_at_fermi_level_per_eV_per_atom": 0.5, "unenhanced_sommerfeld_coefficient_mJ_per_K2_per_mol_of_atoms": 1.17, "density_g_per_cm3": 8.0, "volume_Å3_per_atom": 17.68, "magnetic_order": "none", "dimensions_of_bonding": 3, "is_polar": false, "nearest_neighbours_Å": {"Ni–As": 2.36, "Ni–In": 2.53, "La–Ni": 3.14}, "neighbours": {"La": "8 Ni (4 at 3.14 and 4 at 3.23 Å), 6 As (4 at 3.17 and 2 at 3.39 Å) and 2 In at 3.39 Å [1 more As at 3.57 Å]", "Ni1 and Ni2": "4 As at 2.44 Å, 4 Ni at 2.97 Å and 4 La at 3.14 Å [NiAs₄ tetrahedron, angles 105 to 119°]", "Ni3": "3 As (1 at 2.36 and 2 at 2.53 Å), 2 In at 2.53 Å and 4 La at 3.23 Å", "In": "4 Ni at 2.53 Å, 4 As at 2.97 Å and 4 La at 3.39 Å", "As1": "4 Ni at 2.53 Å, 4 In at 2.97 Å and 4 La at 3.39 Å [distorted AsNi₄In₄La₄ cuboctahedron]", "As2": "5 Ni (1 at 2.36 and 4 at 2.44 Å) and 4 La at 3.17 Å"}, "lowest_mixture_of_other_formulas": [{"formula": "LaNi5As3", "space_group": "Cmcm", "share_of_atoms": 0.45, "formation_energy_eV_per_atom": -0.63, "structure_is_by_analogy": true}, {"formula": "LaAs", "space_group": "Fm-3m", "share_of_atoms": 0.3, "formation_energy_eV_per_atom": -1.838, "structure_is_from": "the Materials Project"}, {"formula": "NiIn", "space_group": "P6/mmm", "share_of_atoms": 0.2, "formation_energy_eV_per_atom": -0.222, "structure_is_from": "the Materials Project"}, {"formula": "Ni", "share_of_atoms": 0.05}], "energy_above_that_mixture_meV_per_atom": 77}, "structure": {"cell": {"a": 4.206, "c": 9.997}, "sites": [["La", "2g", 0, 0.5, 0.2336], ["Ni", "1a", 0, 0, 0], ["Ni", "1b", 0.5, 0.5, 0], ["Ni", "2g", 0, 0.5, 0.6402], ["In", "1c", 0.5, 0.5, 0.5], ["As", "1d", 0, 0, 0.5], ["As", "2g", 0, 0.5, 0.8765]], "relaxed_in": "r²SCAN", "before_relaxation": {"source": "a calculated one from the Alexandria database", "space_group": "P-4m2", "cell": {"a": 4.217, "c": 10.13}, "sites": [["La", "2g", 0, 0.5, 0.2326], ["Ni", "1a", 0, 0, 0], ["Ni", "1b", 0.5, 0.5, 0], ["Ni", "2g", 0, 0.5, 0.6421], ["In", "1c", 0.5, 0.5, 0.5], ["As", "1d", 0, 0, 0.5], ["As", "2g", 0, 0.5, 0.8758]]}}, "notes_on_the_results": {"notes": ["Through its 6 As, La shares faces with 2 La, edges with 2 La, 9 Ni and 2 In, and corners with 8 La (La–As–La 128 to 139°), 10 Ni and 4 In. Through their 4 As, Ni1 and Ni2 each share edges with 4 La and 4 Ni, and corners with 8 La and 8 Ni (Ni–As–Ni 119 to 120°). Through its 3 As, Ni3 shares edges with 5 La and 2 In, and corners with 2 La, 10 Ni (Ni–As–Ni 108 to 120°) and 4 In. Through its 4 As, In shares edges with 4 La, 4 Ni and 4 In, and corners with 8 La, 8 Ni and 4 In (In–As–In 180°).", "The formation energy is relative to double hcp La, ferromagnetic fcc Ni, tetragonal In and black As (not its usual form).", "The LaNi₅As₃ in the mixture lies 20 meV per atom below a measured form, which is in space group Pnma (COD 7222508).", "No lower state came from starting with parallel or opposed spins."]}, "run_times": {"relaxation_and_ground_state": ["The learned potential PET-OMat, first guess at the structure, which DFT may not use (10 atoms): 12 s on 4 vCPUs (AMD EPYC).", "r²SCAN single point, 11 runs (10 atoms): from 14 s (196 k-points, light settings) to 32 s (196 k-points, spin-polarised, light settings) on 4 vCPUs (AMD EPYC), summing to 4.1 min.", "r²SCAN single point, 2 runs (20 atoms, spin-polarised, light settings): 14 s (98 k-points) and 28 s (128 k-points) on 16 vCPUs (AMD EPYC).", "r²SCAN relaxation, 2 runs (10 atoms): 16 s (486 k-points, 4 steps) and 17 s (256 k-points, 6 steps) on 16 vCPUs (AMD EPYC).", "r²SCAN single point with band energies (10 atoms, 256 k-points, bands at 126 k-points): 14 s on 16 vCPUs (AMD EPYC).", "Together these used 41 vCPU-minutes."]}}